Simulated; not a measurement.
{"formula": "Ra2PdO4", "space_group": "I4/mmm", "property": "optical response and colour of a metal", "method": {"name": "r²SCAN", "program": "dft", "known_error": "In our tests on 21 metals, its reflectance near 633 nm missed the measured one by 4 percentage points in the median, but by 19 to 28 in copper, TiN and AuAl₂, and in an earlier test by 38 in VN."}, "notes": ["The spectrum is that of independent particles, without local fields or spin–orbit coupling. The free electrons' damping isn't calculated, but taken as 0.1 eV. The transitions between bands are smeared by 0.1 eV, and their lifetimes, which would smooth peaks and dips, are left out.", "A reflectance is a flat surface's at normal incidence, and the colour is that of its mirror reflection in daylight. They and ε are means over polarisations. The film is free-standing and has that mean ε, and the sunlight is AM1.5G. The sphere is far smaller than the wavelength, and a value for a range is a mean over photon energy. The dip is the lowest clear local minimum from 390 to 750 nm, and its place is only rough.", "The lowest plasmon is taken as the first energy at which ε₁ rises through zero with an ε₂ under 2, or under 5 if that zero is sharp. The strongest peak of energy loss can lie far higher.", "The remaining notes are on the crystal's structure and ground state.", "Nearly all the compounds of Ra from which the hull is built are copies of like elements' compounds, so a missing competing phase is likelier than usual."], "values": {"unscreened_plasma_energy_of_free_electrons_eV": 3.57, "least_unscreened_plasma_energy_over_polarisations_eV": 0.57, "polarisation_of_plasmon_and_onset": "across c", "lowest_plasmon_eV": 2.4, "interband_onset_eV": null, "width_of_clear_window_above_plasmon_eV": 0.0, "reflectance_percent": {"450 nm": 13, "550 nm": 34, "633 nm": 39, "650 nm": 38}, "permittivity_at_633_nm": {"ε1": 0.74, "ε2": 3.3}, "dip_in_reflectance": {"wavelength_nm": 400, "reflectance_percent": 11}, "interband_ε2": {"0.5 eV": 0.87, "0.75 eV": 1.9, "1 eV": 4.3, "1.25 eV": 3.0, "1.5 eV": 3.3, "2 eV": 2.9, "3 eV": 2.3, "5 eV": 1.6}, "colour_CIELAB": {"L*": 63, "a*": 4, "b*": 33, "C*": 33}, "sunlight_absorbed_by_an_opaque_piece_percent": 60, "daylight_through_a_10_nm_film_percent": 77, "width_of_hyperbolic_range_eV": 0.62, "absorption_of_a_small_sphere_in_water_um2_per_um3": {"400 to 700 nm": 23, "700 to 1350 nm": 18}, "mean_interband_ε2_from_800_to_2500_nm": 2.8}, "structure": {"cell": {"a": 4.139, "c": 13.577}, "sites": [["Ra", "4e", 0, 0, 0.358], ["Pd", "2a", 0, 0, 0], ["O", "4c", 0, 0.5, 0], ["O", "4e", 0, 0, 0.1494]], "relaxed_in": "r²SCAN", "starting_structure": "a guess, made by putting other elements into another crystal's structure, with its cell estimated from like compounds, by learned potentials and a fit to DFT's volumes"}, "ground_state": {"method": "r²SCAN", "program": "dft", "energy_above_hull_meV_per_atom": 30, "magnetic_order": "none"}, "notes_on_the_results": {"notes": ["The free electrons' plasma energy is 3.57 eV (4.4 across c and 0.6 along c). The plasmon is given for light polarised across c, where the crystal conducts best. With the transitions between bands, the lowest plasmon lies at 2.40 eV, where that polarisation's ε₁ rises through zero and ε₂, with the free electrons' part, is 1.4. By axis, the lowest plasmons are: 2.40 eV across c and 5.04 eV (a zero at 0.17 eV is too damped) along c.", "Up to 8 eV, the mean ε₂ of the transitions between bands has 6 peaks, of which the lowest in energy and the most prominent are 4.3 at 1.0 eV, 4.0 at 1.7 eV, 4.2 at 3.5 eV and 4.3 at 4.7 eV. For light polarised across c, the ε₂ of the transitions between bands is already over 1 at 0.3 eV, the lowest energy that is looked at, so no onset is given. But it falls under 1 higher up. Counting only energies below 5 eV, it stays there longest from 2.68 eV, and that stretch ends at 3.23 eV. It is over 1 at the plasmon, so no clear window, in which it would stay under 1, opens there.", "At 633 nm, by axis, ε is −2.7 + 4.1i across c and 7.7 + 1.8i along c. Depending on the polarisation, it reflects 48% across c and 23% along c, a contrast of 25 points.", "Between 0.5 and 5 eV, a small sphere of it in water absorbs with its most prominent peak at 2.12 eV, where its cross-section for each volume is 46 μm² per μm³ and ε is −2.1 + 2.6i for the polarisation that absorbs most. The sphere's plasmon needs ε₁ near −3.5 and a small ε₂.", "From 0.3 eV, the lowest energy that is looked at, to 0.92 eV the crystal is hyperbolic: ε₁ is negative for one polarisation and positive for another, and in both larger in size than ε₂. The loss matters least at 0.68 eV, where ε is −34 + 6.8i across c and 12 + 2.1i along c. Its upper end is set by the positive ε₁, and just beyond it ε is 9.5 + 9.7i along c."]}, "run_times": {"this_property": ["r²SCAN single point with independent-particle optics (7 atoms, 512 k-points, 51 empty bands, k·p interpolation between the k-points): 33 min on 4 vCPUs (Intel Xeon)."]}}